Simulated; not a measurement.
{"formula": "La3CrN5", "space_group": "I4/mcm", "property": "Raman spectrum", "method": {"name": "harmonic modes at Γ, from force constants, Born charges and Raman tensors by perturbation theory in r²SCAN, with Placzek's formula for a powder's areas at 532 nm and 300 K, off resonance", "program": "The DFT code, with our own scripts for the modes, their symmetries and their areas", "known_error": "In our tests on 40 insulators, half of 110 measured Raman lines were met within 1.4%, and nine in ten within 7%; none of those crystals had an imaginary mode at Γ."}, "notes": ["Strongest means of largest area. Widths aren't calculated, and a narrow line may stand taller.", "Only a few kinds of bond are examined in naming a mode's motion, so it may also stretch others.", "Wavevectors q are in the reciprocal axes of the conventional cell."], "caution": "Some of these results are doubtful; see the notes after them.", "values": {"lines_allowed_by_symmetry": 15, "strongest_line_cm-1": null, "strongest_line_percent_of_area": null, "strongest_line_efficiency_1e-9_per_cm_per_sr": null, "total_efficiency_1e-9_per_cm_per_sr": null, "lines": [{"frequency_cm-1": 73, "symmetry": "Eg", "area_percent_of_strongest": null, "kinetic_energy_and_motion": "La 98%"}, {"frequency_cm-1": 86, "symmetry": "B1g", "area_percent_of_strongest": null, "kinetic_energy_and_motion": "La 100%"}, {"frequency_cm-1": 125, "symmetry": "Eg", "area_percent_of_strongest": null, "kinetic_energy_and_motion": "La 82%"}, {"frequency_cm-1": 138, "symmetry": "A1g", "area_percent_of_strongest": null, "kinetic_energy_and_motion": "La 100%"}, {"frequency_cm-1": 164, "symmetry": "Eg", "area_percent_of_strongest": null, "kinetic_energy_and_motion": "N 59%, Cr 24%, La 18%; shifts CrN₄ groups"}, {"frequency_cm-1": 171, "symmetry": "B2g", "area_percent_of_strongest": null, "kinetic_energy_and_motion": "La 79%"}, {"frequency_cm-1": 261, "symmetry": "Eg", "area_percent_of_strongest": null, "kinetic_energy_and_motion": "N 86%; turns CrN₄ groups"}, {"frequency_cm-1": 263, "symmetry": "B2g", "area_percent_of_strongest": null, "kinetic_energy_and_motion": "N 42%, Cr 37%, La 21%; shifts CrN₄ groups"}, {"frequency_cm-1": 356, "symmetry": "B1g", "area_percent_of_strongest": null, "kinetic_energy_and_motion": "N 100%; bends CrN₄ groups"}, {"frequency_cm-1": 423, "symmetry": "Eg", "area_percent_of_strongest": null, "kinetic_energy_and_motion": "N 79%, Cr 19%; bends CrN₄ groups"}, {"frequency_cm-1": 482, "symmetry": "A1g", "area_percent_of_strongest": null, "kinetic_energy_and_motion": "N 100%; bends CrN₄ groups"}, {"frequency_cm-1": 507, "symmetry": "B2g", "area_percent_of_strongest": null, "kinetic_energy_and_motion": "N 80%, Cr 20%; bends CrN₄ groups"}, {"frequency_cm-1": 773, "symmetry": "Eg", "area_percent_of_strongest": null, "kinetic_energy_and_motion": "N 68%, Cr 32%; stretches Cr–N antisymmetrically"}, {"frequency_cm-1": 791, "symmetry": "B2g", "area_percent_of_strongest": null, "kinetic_energy_and_motion": "N 71%, Cr 29%; stretches Cr–N antisymmetrically"}, {"frequency_cm-1": 890, "symmetry": "A1g", "area_percent_of_strongest": null, "kinetic_energy_and_motion": "N 100%; stretches Cr–N symmetrically"}], "optical_modes_by_where_symmetry_allows_them": {"Raman": "3A1g + 2B1g + 4B2g + 6Eg", "infrared": "5A2u + 8Eu", "neither Raman nor infrared": "2A1u + 3A2g + 3B1u + B2u"}, "mean_electronic_permittivity": 9.45}, "structure": {"cell": {"a": 6.866, "c": 11.27}, "sites": [["La", "4a", 0, 0, 0.25], ["La", "8h", 0.1749, 0.6749, 0], ["Cr", "4b", 0, 0.5, 0.25], ["N", "4c", 0, 0, 0], ["N", "16l", 0.1412, 0.6412, 0.3428]], "relaxed_in": "r²SCAN", "starting_structure": "a calculated one from the Alexandria database"}, "ground_state": {"method": "r²SCAN", "program": "dft", "energy_above_hull_meV_per_atom": 0, "magnetic_order": "none"}, "notes_on_the_results": {"notes": ["By the unsettled areas, the line of largest area, at 890 cm⁻¹ and of symmetry A1g, has an efficiency of 8546 × 10⁻⁹ per cm and steradian, and 62% of the area of all the lines. Together, they have 13732 × 10⁻⁹ per cm and steradian.", "No strongest line or area counts as a value, since the structure is unstable as calculated.", "In the vibration at 890 cm⁻¹, with the largest move of an atom taken as 0.1 Å, the first-order changes of length include +0.10 Å for Cr–N (1.72 Å long) and −0.10 to 0.00 Å for La–N (2.52 to 2.85 Å long, and changing most at 2.52).", "For the three strongest lines by the unsettled areas, the sites with at least 15% of the kinetic energy are: N2 (100%) in the A1g line at 890 cm⁻¹; N2 (100%) in the B1g line at 356 cm⁻¹; N2 (68%) and Cr (32%) in the Eg line at 773 cm⁻¹. An element's sites are numbered in the structure's order.", "With a least direct gap of only 0.74 eV in r²SCAN, the Raman strengths are rough, and in our test a gap of 1.2 eV gave ZnO the wrong strongest line. They grow fast as a gap narrows, so any error in the gap shows in them, and a laser of 2.33 eV that is near the real gap, or above it, gives other strengths, by resonance.", "An imaginary frequency means that in r²SCAN the crystal would distort along that vibration. Moving the atoms along the vibration at 61i cm⁻¹ would lower the space group to I4cm.", "An imaginary mode, A2u at 61i cm⁻¹, isn't Raman-active, and so isn't among the lines.", "Its harmonic spectrum, by frozen waves, has a mode of 108i cm⁻¹ at the zone-boundary point q = (0, 0, 1), so the crystal may distort at 0 K, and all of this is for the undistorted structure.", "The remaining notes are on the crystal's structure and ground state.", "At its size, the gap in r²SCAN is typically 20 to 40% too narrow, by our tests, and can be under half the real one."]}, "run_times": {"this_property": ["r²SCAN DFPT Γ-point phonons, permittivity and Born charges with their ground state (18 atoms, 144 k-points, further k-points of its own for the field's response): 3.1 min on 16 vCPUs (Intel Xeon).", "r²SCAN DFPT Raman tensors and χ⁽²⁾ with their ground state (18 atoms, 4×4×4 k-mesh, 6×6×6 k-mesh for the density and further k-points of its own for the field's response): 7.8 min on 16 vCPUs (Intel Xeon).", "Together these used 2.9 vCPU-hours."]}}